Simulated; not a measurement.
{"material": "amorphous C₅₀H₅₀ at 1.738 g/cm³", "nominal_atomic_percent": {"C": 50.0, "H": 50.0}, "how_its_cells_were_made": "Learned potentials (NEPs) cooled 6 melts of about 152 atoms (starting temperature 3800 to 4000 K) at 8.3 to 140 K/ps, at the stated density. Of several coolings of each, the amorphous one of lowest energy was annealed by the learned potential PET-MAD. The amorphous ones were 6 from NEP89. VASP, in r²SCAN+rVV10 without spin, then relaxed each glass's atoms at 0 K. Springs hindered gas molecules from forming while it was hot. The density is an input. So fast a quench leaves far more dangling bonds than a real film has, and the composition may really crystallise or unmix.", "remarks": ["Some of these results are doubtful; see the notes after them."], "cell": "Number 3 of 6. One cell's values scatter about the glass's.", "atoms_in_the_cell": {"C": 76, "H": 76}, "structure": {"method": "A learned potential's quench, last relaxed in r²SCAN+rVV10 by our DFT code.", "cubic_cell_side_angstrom": 9.814, "positions_angstrom": {"C": [[0.41, 8.92, 9.37], [3.15, 8.51, 9.4], [4.82, 7.67, 2.42], [6.18, 0.19, 5.91], [3.21, 4.85, 4.05], [4.94, 7.69, 8.06], [6.28, 8.05, 2.64], [6.72, 5.64, 2.83], [3.25, 0.21, 1.78], [5.6, 5.37, 1.95], [3.26, 6.05, 1.31], [0.4, 2.05, 6.95], [1.1, 9.0, 5.0], [5.9, 3.25, 5.11], [6.89, 6.9, 3.32], [6.04, 3.83, 7.69], [9.45, 7.66, 6.53], [6.89, 1.85, 8.69], [8.78, 6.22, 4.83], [0.58, 0.56, 1.59], [8.65, 4.96, 4.18], [7.91, 9.18, 7.59], [3.97, 3.36, 8.99], [4.47, 9.02, 4.53], [3.52, 9.21, 5.51], [1.3, 2.84, 6.01], [4.62, 6.28, 1.85], [7.76, 7.28, 4.44], [7.57, 9.74, 6.23], [6.75, 3.66, 6.3], [7.95, 4.2, 9.35], [4.03, 7.97, 3.63], [8.47, 7.76, 7.44], [2.76, 6.67, 7.73], [4.14, 6.78, 7.4], [9.76, 8.82, 5.68], [2.37, 6.1, 3.63], [9.52, 3.96, 4.64], [7.85, 6.59, 8.22], [2.67, 2.59, 8.98], [1.22, 9.59, 0.58], [6.38, 1.05, 1.31], [2.72, 1.56, 2.15], [8.05, 8.79, 4.04], [5.47, 1.49, 8.09], [8.5, 9.44, 5.29], [7.65, 4.68, 3.26], [4.74, 6.08, 6.25], [1.99, 5.59, 7.07], [0.78, 5.76, 1.8], [5.75, 9.53, 4.61], [9.8, 6.97, 2.25], [0.86, 5.41, 6.26], [2.9, 7.42, 4.1], [7.42, 7.04, 9.6], [3.77, 0.42, 6.54], [6.71, 9.28, 3.48], [4.85, 2.92, 7.85], [1.25, 1.42, 2.36], [3.41, 2.27, 3.31], [2.21, 6.03, 2.13], [7.39, 1.23, 0.19], [0.64, 4.11, 5.62], [5.26, 0.64, 6.84], [2.9, 3.69, 3.14], [1.53, 3.33, 9.62], [6.95, 3.33, 8.72], [9.68, 6.39, 5.86], [4.49, 8.48, 9.1], [0.95, 7.55, 9.17], [2.56, 9.38, 0.6], [2.38, 8.27, 5.26], [8.0, 1.51, 3.05], [8.59, 5.24, 8.38], [7.02, 0.72, 2.64], [2.32, 7.6, 8.68]], "H": [[7.83, 0.25, 0.01], [4.85, 1.05, 8.88], [7.14, 8.09, 9.62], [5.2, 9.12, 9.6], [0.45, 4.9, 2.39], [1.24, 4.17, 8.98], [6.56, 6.49, 0.14], [0.35, 6.93, 8.53], [4.5, 2.21, 3.19], [3.24, 3.96, 2.15], [9.4, 2.96, 4.24], [6.47, 2.61, 4.45], [9.59, 5.4, 8.77], [0.74, 2.02, 3.1], [1.8, 3.74, 0.78], [9.19, 8.88, 9.7], [3.18, 1.8, 4.27], [8.51, 1.34, 3.99], [0.07, 2.65, 7.79], [7.53, 4.72, 0.41], [5.73, 0.24, 1.02], [2.42, 2.37, 7.96], [7.55, 2.93, 6.41], [1.13, 9.77, 4.23], [7.25, 4.6, 6.08], [2.88, 2.23, 1.32], [2.81, 1.61, 9.43], [4.23, 2.93, 6.95], [8.72, 4.75, 7.42], [9.34, 1.71, 6.39], [2.61, 4.7, 7.06], [6.75, 8.16, 1.66], [7.62, 1.57, 7.92], [5.49, 4.36, 1.55], [8.77, 3.6, 9.77], [2.29, 3.02, 6.43], [0.91, 1.16, 7.32], [3.25, 0.21, 7.48], [5.57, 4.11, 4.54], [8.22, 1.85, 0.52], [5.02, 2.68, 5.38], [8.66, 9.8, 8.04], [7.12, 7.41, 5.33], [4.49, 5.02, 6.22], [4.31, 0.27, 1.68], [8.24, 6.9, 0.49], [4.5, 3.26, 0.13], [8.38, 2.3, 2.42], [4.36, 6.52, 5.33], [4.26, 5.1, 3.99], [7.04, 9.23, 8.22], [0.67, 2.68, 9.77], [5.76, 4.86, 7.86], [1.03, 7.08, 0.31], [8.74, 6.77, 2.26], [5.94, 7.8, 7.71], [4.43, 8.29, 1.63], [0.59, 5.5, 0.76], [5.75, 1.94, 1.41], [3.03, 9.37, 2.62], [1.47, 2.24, 5.11], [9.33, 0.43, 1.7], [3.33, 1.38, 6.21], [3.14, 5.85, 0.26], [1.82, 3.63, 3.06], [0.46, 9.48, 8.43], [0.16, 7.85, 1.64], [2.2, 7.65, 6.13], [1.39, 5.95, 4.06], [6.94, 6.34, 7.66], [2.99, 4.61, 5.08], [3.78, 4.43, 8.87], [5.82, 6.18, 6.22], [0.29, 7.26, 3.25], [7.54, 3.68, 2.89], [8.8, 8.82, 3.25]]}}, "density": {"method": "It's an input.", "g_per_cm3": 1.74}, "pressure": {"method": "The static pressure at that density, in r²SCAN+rVV10 by our DFT code.", "known_error": "It was within 1.5 GPa of VASP's in 19 films. It depends on the quench, and isn't a prediction of a deposited film's stress.", "gpa": 8.2}, "thermal_conductivity": {"method": "Calculated by the harmonic theory of Allen and Feldman, in r²SCAN+rVV10 without spin, by our plane-wave PAW DFT code. That relaxed the cell's atoms again at its volume, to 0.003 eV/Å, and found its force constants by perturbation theory, at 500 eV and the k-point (¼, ¼, ¼). They were interpolated to 4×4×4 wavevectors. The long-ranged forces of the Born charges are left out in this cell, where the filled and empty levels at that k-point, which may be a defect's, lie within 0.5 eV, and the levels there are smeared by 0.05 eV. A mode's diffusivity sums its couplings to the others by the heat flux, and we gave that sum's delta function a Gaussian's standard deviation of 2.5 meV, which is four spacings of the lower half of the modes. The modes have Bose–Einstein statistics, and the structure is frozen at every temperature. Anharmonicity, the long free paths of sound waves, any electrons' heat and a film's interfaces are left out.", "known_error": "It failed its check, and can read far too low. For 17 films of silicon nitride, silicon and carbon at room temperature, it gave a median 0.7 of the measured value, and 0.4 to 1.0 for eight in ten. It told them apart no better than one constant does. Hydrogenated silicon came out at a third of the measured value, and a bulk diamond-like carbon at under a tenth. Three carbon films read 0.8 to 1.5 at room temperature, and 0.4 to 0.9 at 100 K.", "at_300_k_w_per_m_k": 0.775, "along_x_y_and_z_at_300_k_w_per_m_k": [0.874, 0.747, 0.704], "by_temperature_w_per_m_k": {"100 K": 0.331, "150 K": 0.488, "200 K": 0.607, "250 K": 0.7, "300 K": 0.775, "400 K": 0.888, "500 K": 0.967, "600 K": 1.02}}, "notes_on_the_results": {"remarks": ["The cells together hold free molecules, which a real film might lose: 1 C2H6, 1 CH4."]}, "run_times": ["r²SCAN+rVV10 relaxation, perturbation theory and Allen–Feldman sums in our DFT code (152 atoms): 654 s on 16 vCPUs (AMD EPYC)."]}